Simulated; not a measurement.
{"formula": "AgSnIrS3", "space_group": "Cmcm", "property": "electric field gradients and quadrupole couplings", "method": {"name": "r²SCAN", "program": "dft", "known_error": "These runs use's own PAW data, which differ from the ground state's."}, "notes": ["The gradients are for atoms at rest. Vzz is the tensor's principal value of largest size. A coupling is the size of eQVzz/h, for the isotope's tabulated quadrupole moment Q (Stone, IAEA, INDC(NDS)-0833, 2021). A site's number counts its element's sites in the structure's order.", "Spin–orbit coupling is left out, which can move the gradients at and beside Sn and Ir. In our tests it moved some heavy elements' by next to nothing, and Bi's in Bi₂Se₃ by over half.", "The remaining notes are on the crystal's structure and ground state.", "r²SCAN puts Cu's and Ag's filled d levels too high, so such a compound's gap is typically 0.6 to 1.1 eV too narrow, and can close."], "caution": "Some of these results are doubtful; see the notes after them.", "values": {"sites": {"Ag": {"Vzz_1e21_V_per_m2": 10.2, "asymmetry": 0.98}, "Sn": {"Vzz_1e21_V_per_m2": -21.8, "asymmetry": 0.15}, "Ir": {"Vzz_1e21_V_per_m2": -13.0, "asymmetry": 0.95, "Vzz_axis": "along a", "isotope": "191Ir", "quadrupole_coupling_size_MHz": 256, "highest_NQR_line_MHz": 146}, "S1": {"Vzz_1e21_V_per_m2": -6.88, "asymmetry": 0.31, "isotope": "33S", "quadrupole_coupling_size_MHz": 11.5, "highest_NQR_line_MHz": 5.86}, "S2": {"Vzz_1e21_V_per_m2": -5.02, "asymmetry": 0.33, "isotope": "33S", "quadrupole_coupling_size_MHz": 8.43, "highest_NQR_line_MHz": 4.29}}}, "structure": {"cell": {"a": 3.626, "b": 15.474, "c": 9.015}, "sites": [["Ag", "4c", 0, 0.3043, 0.25], ["Sn", "4c", 0, 0.6637, 0.25], ["Ir", "4a", 0, 0, 0], ["S", "4c", 0, 0.045, 0.25], ["S", "8f", 0, 0.4002, 0.0269]], "relaxed_in": "r²SCAN", "starting_structure": "a calculated one from the Open Quantum Materials Database"}, "ground_state": {"method": "r²SCAN", "program": "dft", "energy_above_hull_meV_per_atom": 84, "magnetic_order": "none"}, "notes_on_the_results": {"notes": ["By Löwdin's projections in the DFT code, Ir's d orbitals hold 7.83 electrons, and dxy + dx²−y² − (dxz + dyz)/2 − dz² is +0.01, with z along the axis of Vzz. These counts move charge from anions to cations, so they compare only between sites with like neighbours, and to about 0.03 electron. A positive imbalance makes Vzz more positive, but uneven p orbitals, which aren't counted, often outweigh it.", "The gradient at Ir is less sure than the known error says.", "At Ag, Sn, S1 and S2, a coarser mesh of k-points may change the gradient by up to a quarter, or by 0.04 × 10²¹ V/m² where it is small.", "Where the asymmetry is near 1, Vzz's sign and axis say little."]}, "run_times": {"this_property": ["r²SCAN single point with electric field gradients (12 atoms, 900 k-points): 1.7 min on 4 vCPUs (Intel Xeon).", "r²SCAN single point with electric field gradients on a coarser k-mesh as a check (12 atoms, 432 k-points): 32 s on 4 vCPUs (Intel Xeon).", "r²SCAN single point (12 atoms, 432 k-points): 14 s on 16 vCPUs (AMD EPYC).", "Together these used 13 vCPU-minutes."]}}